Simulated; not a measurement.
{"formula": "C4H2N2O2STl2", "space_group": "P2_1/c", "property": "Bader charges", "method": {"name": "r²SCAN+rVV10, with Bader's analysis of the density", "program": "our DFT code", "known_error": "In our tests on over 100 crystals, our DFT code's and VASP's mean charges of an element differed by 0.01 e in the median, and by about 0.3 e at most, in perchlorates, where our DFT code's match a calculation with all the electrons."}, "notes": ["Sites are numbered by element in the order of the structure's list, and are given only where an element's atoms differ by 0.05 e or more.", "A Bader charge is not an oxidation state: in a salt it's usually smaller, and in an alloy it also counts how the atoms share the space.", "Our own script averages the atoms' charges, and gives any maximum of the density on a bond between two like atoms of a non-metal or metalloid to those atoms.", "The values leave out spin–orbit coupling.", "The remaining notes are on the crystal's structure and ground state.", "The gap in r²SCAN+rVV10 is typically 20 to 30% too narrow, by our tests.", "With spin–orbit coupling a gap in r²SCAN+rVV10 is usually too narrow, so it needn't be nearer the real one than the gap without."], "caution": "The crystal's structure or ground state is in some doubt; see the notes after the results.", "structure": {"cell": {"a": 3.756, "b": 12.748, "c": 15.081, "beta": 98.45}, "sites": [["Tl", "4e", 0.0665, 0.1721, 0.0581], ["Tl", "4e", 0.0719, 0.0971, 0.3996], ["C", "4e", 0.4115, 0.5241, 0.2961], ["C", "4e", 0.4342, 0.0515, 0.8644], ["C", "4e", 0.4466, 0.6033, 0.8044], ["C", "4e", 0.4854, 0.6561, 0.6527], ["O", "4e", 0.3262, 0.6198, 0.3072], ["O", "4e", 0.4578, 0.7305, 0.5966], ["N", "4e", 0.4328, 0.6786, 0.7402], ["N", "4e", 0.4844, 0.0042, 0.7123], ["H", "4e", 0.3872, 0.7556, 0.7566], ["H", "4e", 0.3753, 0.0306, 0.9302], ["S", "4e", 0.3775, 0.638, 0.9113]], "relaxed_in": "r²SCAN+rVV10", "starting_structure": "a measured one from the Crystallography Open Database"}, "values": {"mean_charges_e": {"Tl": 0.73, "C": 0.87, "O": -1.28, "N": -1.33, "H": 0.28, "S": -0.27}, "charges_of_unlike_sites_e": {"C1": 1.27, "C2": -0.05, "C3": 0.97, "C4": 1.28, "H1": 0.53, "H2": 0.03}, "mean_basin_volumes_Å3": {"Tl": 28.4, "C": 7.6, "O": 15.5, "N": 13.7, "H": 4.2, "S": 24.8}}, "ground_state": {"method": "r²SCAN+rVV10", "program": "our DFT code", "energy_above_hull_meV_per_atom": 117, "magnetic_order": "none"}, "notes_on_the_results": {"notes": ["The remaining notes are on the crystal's structure and ground state.", "The ground state's band edges weren't searched for again with spin–orbit coupling, so its gap with that may be too wide."]}, "run_times": {"this_property": ["Our DFT code, r²SCAN+rVV10 single point with Bader charges (52 atoms, 56 k-points): 41 s on 16 vCPUs (AMD EPYC)."]}}